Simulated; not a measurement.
{"formula": "NiPtGa4", "space_group": "P4/mmm", "property": "plasma frequency and Fermi velocity", "method": {"name": "r²SCAN", "program": "The DFT code and BoltzTraP2 26.3.1", "known_error": "In our tests on 28 metals, its plasma frequencies missed the measured ones by 13% in the median and were mostly too high, most of all in the magnets Fe and FeSn, at 1.7 and 2.6 times the measured."}, "notes": ["BoltzTraP2 interpolated the bands from 486 irreducible k-points. The sums over the Fermi surface are at 300 K, without spin–orbit coupling. The plasma frequency is Drude's, unscreened. All electrons are taken to have one mean free path λ, which isn't calculated. Correlations that make electrons heavier are left out."], "structure": {"cell": {"a": 4.053, "c": 5.883}, "sites": [["Ni", "1a", 0, 0, 0], ["Pt", "1d", 0.5, 0.5, 0.5], ["Ga", "4i", 0, 0.5, 0.2313]], "relaxed_in": "r²SCAN", "starting_structure": "a calculated one from the Alexandria database"}, "values": {"plasma_frequency_eV": 7.42, "rms_fermi_velocity_1e5_m_per_s": 9.61, "resistivity_times_mean_free_path_1e-16_ohm_m2": 8.85, "lowest_plasma_frequency_eV": 7.0, "highest_plasma_frequency_eV": 7.62, "resistivity_times_mean_free_path_along_best_axis_1e-16_ohm_m2": 8.34, "resistivity_times_mean_free_path_along_worst_axis_1e-16_ohm_m2": 10.1}, "ground_state": {"method": "r²SCAN", "program": "dft", "energy_above_hull_meV_per_atom": 28, "magnetic_order": "none"}, "notes_on_the_results": {"notes": ["The plasma frequency is 7.62 eV in the ab plane and 7.00 along c, with a root mean square of 7.42. On their own k-mesh, these sums have 0.37 states per eV and atom at the Fermi level.", "The resistivity times λ is 8.34 × 10⁻¹⁶ Ω m² in the ab plane and 10.1 along c, with a harmonic mean of 8.85."]}, "run_times": {"this_property": ["r²SCAN single point with band energies, 4 runs (6 atoms, 490 k-points): from 12 s (bands at 205 k-points) to 29 s (bands at 320 k-points) on 4 vCPUs (AMD EPYC), summing to 76 s.", "r²SCAN single point with band energies (6 atoms, 490 k-points, bands at 486 k-points): 8 s on 16 vCPUs (AMD EPYC).", "BoltzTraP2, band interpolation and Boltzmann transport, 3 runs (6 atoms, 6 bands): from 13 s (84 irreducible k-points) to 15 s (486 irreducible k-points) on 4 vCPUs (AMD EPYC), summing to 41 s.", "Together these used 9.9 vCPU-minutes."]}}